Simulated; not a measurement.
{"formula": "Ba3Mn0.5V1.5O8", "space_group": "R-3m", "property": "random alloy", "of": {"alloy": "Ba3(Mn1-xVx)2O8", "x": 0.75}, "method": {"name": "r²SCAN+U (U = 1.7 eV on Mn and 1 eV on V) on a special quasirandom cell of 104 atoms, at 0 K and without the entropy of mixing; the gap is HSE06's without spin–orbit coupling, from that cell's highest filled level to its lowest empty one", "program": "The DFT code, and icet 4.0 for the arrangement", "known_error": "In our tests on 44 magnetic insulators of 3d metals, HSE06 missed the measured gap, mostly an edge of absorption, by 0.7 eV on average, and was usually too wide."}, "notes": ["The gap is that of one small arrangement, whose outermost levels may lie on a few atoms, so it can differ in a larger cell.", "In our tests two codes' mixing energies differed by up to 1.3 meV per atom, which here would be 0.05 eV in the interaction parameter.", "r²SCAN+U can choose the wrong magnetic order for an end member, or give one to a crystal that really has none.", "The cell holds only 4 Mn atoms, so it is a rough stand-in for a random alloy.", "The distances are means over each shared site's 4 nearest atoms.", "The formation energy is relative to bcc Ba, Mn's fitted energy, V's fitted energy and O₂'s fitted energy."], "structure": {"cell": {"a": 5.774, "c": 21.363}, "sites": [["Ba", "3a", 0, 0, 0], ["Ba", "6c", 0, 0, 0.2055], [{"Mn": 0.25, "V": 0.75}, "6c", 0, 0, 0.4071], ["O", "6c", 0, 0, 0.3279], ["O", "18h", 0.1609, 0.8391, 0.5657]], "relaxed_in": "r²SCAN+U", "starting_structure": "one between the relaxed Ba3Mn2O8 and Ba3V2O8, both begun in the structure of Ba3Mn2O8, which is a measured one from the Crystallography Open Database"}, "values": {"band_gap_eV": 3.79, "mixing_energy_meV_per_atom": 0.2, "interaction_parameter_eV_per_shared_site": 0.006, "formation_energy_eV_per_atom": -2.922, "net_spin_moment_μB_per_atom": 0.0, "mean_sizes_of_spin_moments_in_atomic_spheres_μB": {"Mn": 1.53}, "density_g_per_cm3": 5.2, "volume_Å3_per_atom": 15.82, "volume_above_vegards_law_percent": 0.0, "mean_nearest_neighbour_distances_Å": {"Mn–O": 1.69, "V–O": 1.71}}, "ground_state": {"method": "r²SCAN+U", "program": "dft", "energy_above_hull_meV_per_atom": 0}, "notes_on_the_results": {"notes": ["The cell's spins were started in the antiferromagnetic order that was found for Ba3Mn2O8, with its ions' orbitals filled as in the end members. No other start was tried, so a lower state may exist, and a real alloy's spins may be disordered. The mixing energy is taken from each end member's own lowest state, which for Ba3V2O8 has no moments.", "The structure is the supercell's average, in Ba3Mn2O8's symmetry, and the atoms lie up to 0.03 Å from its sites. A learned potential took the relaxation's first steps, and DFT finished it."]}, "run_times": {"this_property": ["r²SCAN+U single point, 11 runs: from 7 s (13 atoms, 36 k-points, spin-polarised, light settings) to 54 s (13 atoms, 196 k-points, spin-polarised) on 4 vCPUs, summing to 4.2 min.", "r²SCAN+U single point, 4 runs (26 atoms, 32 k-points, spin-polarised, light settings): 8 to 10 s each on 16 vCPUs, summing to 37 s.", "r²SCAN+U search for the lowest filling of the orbitals, 2 runs (13 atoms, 16 k-points, spin-polarised, light settings): 10 to 17 s each on 4 vCPUs (Intel Xeon).", "r²SCAN+U relaxation (13 atoms, 4×4×4 k-mesh, spin-polarised, 5 steps): 30 s on 4 vCPUs (Intel Xeon Platinum 8488C).", "r²SCAN+U single point with band energies, 3 runs (13 atoms, 196 k-points, spin-polarised): from 33 s (bands at 48 k-points) to 62 s (bands at 50 k-points) on 4 vCPUs, summing to 2.2 min.", "The learned potential PET-OMat, first guess at the structure, which DFT may not use (13 atoms): 8 s on 4 vCPUs (Intel Xeon).", "r²SCAN+U single point, 2 runs (13 atoms): 9 s (50 k-points, spin-polarised) and 13 s (196 k-points) on 4 vCPUs (AMD EPYC).", "r²SCAN+U single point (104 atoms, 32 k-points, spin-polarised): 4.3 min on 16 vCPUs (AMD EPYC).", "r²SCAN+U relaxation (13 atoms, 50 k-points, 6 steps): 13 s on 4 vCPUs (AMD EPYC).", "r²SCAN+U relaxation (104 atoms, 8 k-points, spin-polarised, 5 steps): 3.1 min on 16 vCPUs (AMD EPYC).", "r²SCAN+U single point with band energies, 3 runs (13 atoms, 196 k-points): from 12 s (bands at 29 k-points) to 13 s (bands at 38 k-points) on 4 vCPUs (AMD EPYC), summing to 38 s.", "r²SCAN+U single point with band energies, 2 runs (104 atoms, 32 k-points, spin-polarised): 11 min (bands at 30 k-points) and 11 min (bands at 52 k-points) on 16 vCPUs (AMD EPYC).", "The learned potential PET-OMat, relaxations of the shaken end members, with the choice of their supercell (104 atoms): 2.2 min on 4 vCPUs (AMD EPYC).", "icet and the learned potential PET-OMat, search for a special quasirandom structure, and its relaxation to start DFT from (104 atoms): 87 s on 4 vCPUs (AMD EPYC).", "HSE06 single point with band energies (104 atoms, 4 k-points, bands at 1 k-point, spin-polarised): 4.0 min on 32 vCPUs (AMD EPYC).", "Together these used 11 vCPU-hours.", "Its runs, timed or not, include those on its pure end members."]}}